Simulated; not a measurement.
{"formula": "AgGaSn3", "space_group": "C2/m", "property": "optical response and colour of a metal", "method": {"name": "r²SCAN", "program": "dft", "known_error": "In our tests on 21 metals, its reflectance near 633 nm missed the measured one by 4 percentage points in the median, but by 19 to 28 in copper, TiN and AuAl₂, and in an earlier test by 38 in VN."}, "notes": ["The spectrum is that of independent particles, without local fields or spin–orbit coupling. The free electrons' damping isn't calculated, but taken as 0.1 eV. The transitions between bands are smeared by 0.1 eV, and their lifetimes, which would smooth peaks and dips, are left out.", "A reflectance is a flat surface's at normal incidence, and the colour is that of its mirror reflection in daylight. They and ε are means over polarisations. The film is free-standing and has that mean ε, and the sunlight is AM1.5G. The sphere is far smaller than the wavelength, and a value for a range is a mean over photon energy.", "r²SCAN puts the filled d bands of Ag too high, so any transitions from them begin too low, in a true metal by some tenths of an eV.", "The lowest plasmon is taken as the first energy at which ε₁ rises through zero with an ε₂ under 2, or under 5 if that zero is sharp. The strongest peak of energy loss can lie far higher. Over 8 eV ε₁ often grazes zero, so the plasmon can be many eV wide, and another zero could have counted. Its energy hasn't been tested against measurement.", "The remaining notes are on the crystal's structure and ground state.", "r²SCAN puts grey tin, the reference for Sn, about 0.1 eV per atom too far below white tin, the metal (against the real difference in Mehl et al., arXiv:2010.07168). So a metal's formation energy can be about 0.1 eV too high for each Sn atom, as our fit to measured intermetallics also finds, with a wide scatter. That changes its energy above the hull only where elemental Sn is a competing phase."], "structure": {"cell": {"a": 9.748, "b": 9.54, "c": 6.632, "beta": 123.88}, "sites": [["Ag", "4i", 0.2213, 0, 0.3341], ["Ga", "4i", 0.4636, 0, 0.2592], ["Sn", "4i", 0.1201, 0, 0.8279], ["Sn", "8j", 0.1723, 0.2992, 0.2284]], "relaxed_in": "r²SCAN", "starting_structure": "a calculated one from the Alexandria database"}, "values": {"unscreened_plasma_energy_of_free_electrons_eV": 4.63, "least_unscreened_plasma_energy_over_polarisations_eV": 4.2, "polarisation_of_plasmon_and_onset": "in the direction in which the crystal conducts best", "lowest_plasmon_eV": 12.75, "interband_onset_eV": null, "reflectance_percent": {"450 nm": 72, "550 nm": 69, "633 nm": 70, "650 nm": 71}, "permittivity_at_633_nm": {"ε1": -15, "ε2": 28}, "interband_ε2": {"0.5 eV": 104, "0.75 eV": 81, "1 eV": 71, "1.25 eV": 54, "1.5 eV": 43, "2 eV": 27, "3 eV": 13, "5 eV": 3.6}, "plasmonic_quality_−ε1/ε2_at_633_nm": 0.54, "colour_CIELAB": {"L*": 87, "a*": 0, "b*": -2, "C*": 2}, "sunlight_absorbed_by_an_opaque_piece_percent": 27, "daylight_through_a_10_nm_film_percent": 14, "width_of_hyperbolic_range_eV": 0.0, "absorption_of_a_small_sphere_in_water_um2_per_um3": {"400 to 700 nm": 9.5, "700 to 1350 nm": 2.8}, "mean_interband_ε2_from_800_to_2500_nm": 68}, "ground_state": {"method": "r²SCAN", "program": "dft", "energy_above_hull_meV_per_atom": 179, "magnetic_order": "none"}, "notes_on_the_results": {"notes": ["The free electrons' plasma energy is 4.63 eV (5.2 at 46° from c, 4.4 at 12° from a and 4.2 along b). The plasmon is given for light polarised in the direction in which the crystal conducts best. With the transitions between bands, the lowest plasmon lies at 12.75 eV, where that polarisation's ε₁ rises through zero and ε₂, with the free electrons' part, is 0.38.", "For light polarised in the direction in which the crystal conducts best, the ε₂ of the transitions between bands is already over 1 at 0.3 eV, the lowest energy that is looked at, so no onset is given. A clear window, in which it stays under 1 just above the plasmon, is looked for only where the plasmon lies under 5 eV.", "At 633 nm, by axis, ε is −24 + 27i at 52° from c, −12 + 28i along b and −8.9 + 29i at 18° from a. Depending on the polarisation, the reflectance runs from 66 to 77%, a contrast of 11 points.", "The absorption of a small sphere of it in water has no strong, clear peak between 0.5 and 5 eV, but rises to 106 μm² per μm³ by 5 eV. The sphere's plasmon needs ε₁ near −3.5 and a small ε₂."]}, "run_times": {"this_property": ["r²SCAN single point with independent-particle optics (10 atoms, 252 k-points, 147 bands, k·p interpolation between the k-points): 67 s on 16 vCPUs (Intel Xeon)."]}}